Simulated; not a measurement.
{"formula": "AlBr3·6H2O", "space_group": "R-3c", "property": "relaxed structure and formation energy", "method": {"name": "r²SCAN+rVV10", "program": "dft", "known_error": "On molecular and organic crystals with hydrogen in our tests, none with a Hubbard U, it put 14 formation energies 0.1 eV per atom below their measured enthalpies, and made volumes 5% too small, on average. Its competing phases and elements may have used any of our builds. Put on one zero, their energies agreed within 0.13 meV per atom in nine of ten, but about one magnetic run in fifty ended in another state."}, "notes": ["A learned potential took the relaxation's first steps, and DFT finished it. No distortion of lower symmetry was looked for, except any that an order of spins or orbitals brings, so the crystal may be unstable against one.", "The hull is built from a list of measured and predicted phases of these elements, in the same method. Most of those were relaxed by a learned potential and then loosely by DFT, which in a few left the potential's cell as it was.", "The formation energy leaves out zero-point energy, which matters with so much hydrogen.", "The cohesive energy is relative to free atoms, and not to free molecules.", "A label such as H1 counts that element's sites, in the structure's order.", "The formation energy is relative to fcc Al, O₂ molecules, H₂ molecules and solid Br₂.", "Our list of phases has no other structure of this formula, so none was compared.", "In a crystal of molecules, the gap in r²SCAN+rVV10 was typically 35 to 45% narrower than by G₀W₀ in our tests."], "values": {"formation_energy_eV_per_atom": -1.221, "energy_above_hull_meV_per_atom": 0, "cohesive_energy_eV_per_atom": 3.64, "band_gap_eV": 4.75, "gap_is_direct": true, "least_direct_gap_eV": 4.75, "density_g_per_cm3": 2.42, "volume_Å3_per_atom": 11.7, "magnetic_order": "none", "dimensions_of_bonding": 0, "is_polar": false, "nearest_neighbours_Å": {"O–H": 0.99, "Al–O": 1.88, "H–Br": 2.16}, "neighbours": {"Al": "6 O at 1.88 Å [AlO₆ octahedron]", "O": "2 H at 0.99 Å (109° apart) and 1 Al at 1.88 Å", "H1": "1 O at 0.99 Å, facing 1 Br at 2.19 Å (O–H···Br 171°)", "H2": "1 O at 0.99 Å, facing 1 Br at 2.16 Å (O–H···Br 180°)", "Br": "4 H (2 at 2.16 and 2 at 2.19 Å)"}, "lowest_mixture_of_other_formulas": [{"formula": "Al(OH)2Br·2H2O", "space_group": "C2/c", "share_of_atoms": 0.545, "formation_energy_eV_per_atom": -1.493, "structure_is_from": "the Materials Project"}, {"formula": "(H3O)Br", "space_group": "R3m", "share_of_atoms": 0.455, "formation_energy_eV_per_atom": -0.827, "structure_is_from": "the Materials Project"}], "energy_above_that_mixture_meV_per_atom": -31}, "measured": ["Measured: density 2.5 g/cm³ (298 K).", "Measured: density 2.54 g/cm³."], "structure": {"cell": {"a": 12.336, "c": 11.718}, "sites": [["Al", "6b", 0, 0, 0], ["O", "36f", 0.0325, 0.1369, 0.0934], ["H", "36f", 0.0055, 0.1962, 0.4123], ["H", "36f", 0.0717, 0.1791, 0.6429], ["Br", "18e", 0.728, 0, 0.25]], "relaxed_in": "r²SCAN+rVV10", "before_relaxation": {"source": "a guess, made by putting other elements into another crystal's structure, and relaxing or resizing it with learned potentials", "space_group": "R-3c", "cell": {"a": 12.259, "c": 12.501}, "sites": [["Al", "6b", 0, 0, 0], ["O", "36f", 0.0352, 0.1394, 0.0869], ["H", "36f", 0.0053, 0.1968, 0.4158], ["H", "36f", 0.0713, 0.1778, 0.6377], ["Br", "18e", 0.7351, 0, 0.25]]}}, "notes_on_the_results": {"notes": ["The strongest bonds, judged by their lengths, form separate AlO₆H₁₂ groups and single Br atoms, and the shortest contact between those is H–Br at 2.16 Å. Between atoms other than H it is O–Br at 3.15 Å.", "The relaxed crystal is itself among the listed phases, one built by analogy with a form of AlO₆H₁₂Cl₃.", "No moments survive from a start with parallel spins.", "The band gap is direct, at Γ."]}, "run_times": {"relaxation_and_ground_state": ["The learned potential PET-MAD, first guess at the structure, which DFT may not use (44 atoms): 7 s on 4 vCPUs (AMD EPYC).", "r²SCAN+rVV10 single point (44 atoms, 3×3×3 k-mesh, spin-polarised): 9 s on 16 vCPUs (Intel Xeon).", "r²SCAN+rVV10 relaxation, 3 runs (44 atoms): from 7 s (3×3×3 k-mesh, 2 steps) to 20 s (3×3×3 k-mesh, 11 steps) on 16 vCPUs (Intel Xeon), summing to 40 s.", "r²SCAN+rVV10 single point with band energies, 2 runs (44 atoms, 3×3×3 k-mesh): 8 s (bands at 3 k-points) and 13 s (bands at 37 k-points) on 16 vCPUs (Intel Xeon).", "Together these used 19 vCPU-minutes."]}}